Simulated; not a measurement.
{"step": "SiHCl* → SiH* + Cl*", "face": "Mo(321)", "about": "Part of a network of reactions for the thermal atomic layer deposition of Mo on itself. The slab was cut from the crystal at rev-vdW-DF2's lattice (a = 3.149 Å), and is 8.2 Å thick, with its lowest 45% of atoms held. It has narrow (110) terraces, between close-packed steps. In rev-vdW-DF2's tests of this slab with Cl, CO and an adatom, a finer k-mesh than the energies' moved an energy of adsorption by up to 0.02 eV (0.9%), a wider cell (where the site was the same) by 0.010 eV (0.5%), and more held layers by 0.007 eV (0.4%), where the percentages are of those energies' mean size.", "method": "Plane-wave PAW DFT in our DFT code. rev-vdW-DF2 made the structures and vibrations, from starts that learned potentials proposed, and r²SCAN+rVV10, optB88-vdW and RPBE are single points on those structures. optB88-vdW is close kin to rev-vdW-DF2, so their agreement shows little, and RPBE has no dispersion, so it binds large fragments too weakly. A star marks what is adsorbed. Each fragment is alone in its cell on a clean face, where a film that grows is crowded and rough. Energies are electronic, with no zero-point energy unless they say so. The slab is Mo66, with its lowest 30 atoms held, in a cell of 1.11 nm² by 22.5 Å, with a dipole correction. Its k-mesh is 2×2 shifted for structures and 3×3 for energies, which are extrapolated from a Gaussian smearing of 0.2 eV. Each energy had a search for lower electronic states. rev-vdW-DF2's also tested for a magnet, and the other methods have spin only where it found one. Wavenumbers are with the slab held still, so by the reduced mass the stretch of a bond to one of its atoms is too low, by up to about half where that atom is much the lighter. Reactants and products are each at their lowest found, and apart, from runs that aren't among those timed here. Atoms count as bonded within 1.22 times the sum of their covalent radii plus 0.1 Å, and hollows of different stacking aren't told apart.", "search": "The learned potential PET-MAD began 18 scans and 40 guesses with the bonds half made, and refined the lowest, which it also tried at 24 other places. Another learned potential climbed from 32 copies of the lowest tops. DFT tried 3 of the lowest paths, and a lower one may exist. Moves between sites and conformers are taken to be faster than the step. One calculator jumped between all these structures, which is the likely cause of any warning on its trajectory's energy.", "known_errors": ["Against 15 barriers of small molecules on Ru, Rh, Ir and NiAl, derived from measurements (three are those of functionals that match molecular beams, one of them RPBE), the mean absolute error was 0.41 eV (46% of the mean size) in rev-vdW-DF2, 0.50 (55%) in r²SCAN+rVV10, 0.35 (39%) in optB88-vdW and 0.16 (18%) in RPBE. On average rev-vdW-DF2 put the 7 from the gas 0.56 eV (77%) too low, the 5 splittings on the surface 0.29 eV (31%) too low and the 3 recombinations 0.28 eV (22%) too high. In rev-vdW-DF2, 29 differences between them of over 0.2 eV (0.87 on average) were 58% off, and 86% had the right sign. So rev-vdW-DF2 missed our pass mark (0.2 eV and 25%, with differences under 50% off and 85% right in sign). RPBE met it. Trends between faces are barely tested. No measured case had a halogen, a precursor or a large ligand, or was on Mo or a silicide.", "A random 162 steps were searched again on PET-MAD alone, about three times as hard and from another seed. In rev-vdW-DF2 its top was over 0.1 eV lower (about 14% of a typical barrier) in 24, and that much higher in 11. Only 10 of the lower ones were converged saddles that lead to the products, and those were at most 0.5 eV lower.", "As a test of the program alone, VASP made r²SCAN+rVV10 single points on the same structures for 1099 steps of smaller fragments without spin. Its barriers differed from our DFT code's by a mean 0.004 eV (0.6% of their mean size), and by at most 0.03."], "outcome": "The top is a saddle that was converged on DFT's forces, with a negative curvature along its mode. DFT relaxations from its two sides gave the structures before and after it. Those could stop at 0.05 eV/Å, so either may be a shelf and no true minimum.", "top_above_the_reactants_eV": {"rev-vdW-DF2": 0.07, "r²SCAN+rVV10": 0.06, "optB88-vdW": 0.11, "RPBE": 0.2, "range": "0.14 eV, 127% of their mean size (0.05 eV without RPBE)"}, "reaction_energy_eV": {"rev-vdW-DF2": -1.22, "r²SCAN+rVV10": -1.32, "optB88-vdW": -1.21, "RPBE": -1.12, "range": "0.20 eV, 16% of their mean size (0.11 eV without RPBE)", "signs": "agree"}, "rates": {"about": "By transition-state theory, at kT/h over the highest in free energy of the top and the two sides, with no tunnelling, diffusion or count of equivalent paths. Where two fragments meet, a constant is per site, and is to be multiplied by both coverages. The adsorbate's atoms vibrate harmonically on a rigid slab, with imaginary modes and those under 50 cm⁻¹ raised to that, which understates the entropy of what is loosely bound.", "°C": [200, 300, 400], "forward": {"rev-vdW-DF2_zero_point_change_to_the_top_eV": -0.02, "rev-vdW-DF2_prefactor_over_the_top_at_300_°C_per_s": "1.6e+12", "log10_rate_constant_per_s": {"rev-vdW-DF2": [11.6, 11.8, 11.8], "r²SCAN+rVV10": [11.8, 11.9, 12.0], "optB88-vdW": [11.2, 11.4, 11.5], "RPBE": [10.3, 10.6, 10.9], "range": [1.5, 1.3, 1.1], "range_without_RPBE": [0.6, 0.5, 0.5]}}, "backward": {"rev-vdW-DF2_zero_point_change_to_the_top_eV": -0.01, "rev-vdW-DF2_prefactor_over_the_top_at_300_°C_per_s": "3.6e+12", "log10_rate_constant_per_s": {"rev-vdW-DF2": [-1.2, 1.2, 2.9], "r²SCAN+rVV10": [-2.1, 0.4, 2.3], "optB88-vdW": [-1.5, 1.0, 2.7], "RPBE": [-1.4, 1.0, 2.7], "range": [0.9, 0.8, 0.6], "range_without_RPBE": [0.9, 0.8, 0.6]}}}, "in_rev-vdW-DF2": {"apart": {"SiHCl*": "Si to 6 Mo; H to 1 Mo", "Cl*": "Cl to 2 Mo", "SiH*": "Si to 5 Mo; H to 1 Mo"}, "along_the_path": {"before": {"eV_against_the_top_on_the_structures_mesh": -0.05, "parting_Si1–Cl3_Å": 2.21, "bonded": "Si to 5 Mo; H to 1 Mo; Cl to 1 Mo"}, "top": {"eV_against_the_top_on_the_structures_mesh": 0.0, "parting_Si1–Cl3_Å": 2.34, "bonded": "Si to 6 Mo; H to 1 Mo; Cl to 2 Mo"}, "after": {"eV_against_the_top_on_the_structures_mesh": -1.04, "parting_Si1–Cl3_Å": 3.91, "bonded": "Si to 5 Mo; H to 1 Mo; Cl to 3 Mo"}}, "at_the_top": {"bonds_to_the_slab_Å": {"Si1–Mo(s)": [2.41, 2.47, 2.64, 2.69, 3.06, 3.18], "H2–Mo(s)": [2.02], "Cl3–Mo(s)": [2.64, 2.99]}, "own_bonds_Å": {"Si1–H2": 1.62, "Si1–Cl3": 2.34}, "bader_charge_e": -0.7, "bader_charges_e": {"Si1": 0.52, "H2": -0.56, "Cl3": -0.65}, "work_function_eV": {"clean": 4.45, "with_it": 4.44}, "d_band_centre_of_the_bonded_atoms_when_clean_eV": -0.2, "largest_move_of_a_slab_atom_Å": 0.11, "wavenumbers_cm-1": "61i 70 156 184 293 356 381 754 1480", "structure_Å": "Si1 0.00 0.00 0.56; H2 1.38 0.53 1.24; Cl3 -1.24 -0.97 2.30; Mo(s) -1.11 0.35 -1.54; Mo(s) 0.96 -1.56 -1.41; Mo(s) -0.13 2.78 -0.71; Mo(s) 1.94 0.89 -0.67; Mo(s) -3.11 -0.42 0.04; Mo(s) -1.03 -2.38 0.07"}}, "run_times": ["a search for a fragment's poses with the learned potential PET-MAD (69 atoms): 120 s on 16 vCPUs (Intel Xeon).", "a search for a step's saddles with the learned potential PET-MAD (69 atoms): 323 s on 16 vCPUs (Intel Xeon).", "rev-vdW-DF2 search for a saddle and its ends in our DFT code, with the learned potential PET-MAD choosing the steps, 2 runs (69 atoms): 443 to 655 s each on 16 vCPUs (AMD EPYC, Intel Xeon).", "rev-vdW-DF2 relaxation of a slab in our DFT code (66 atoms): 29 s on 16 vCPUs (AMD EPYC).", "rev-vdW-DF2 single point on a slab in our DFT code, with a search for lower electronic states, 3 runs (66 to 69 atoms): 15 to 407 s each on 16 vCPUs (AMD EPYC, Intel Xeon).", "r²SCAN+rVV10 single point on a slab in our DFT code, with a search for lower electronic states, 2 runs (66 to 69 atoms): 109 to 152 s each on 16 vCPUs (AMD EPYC).", "optB88-vdW single point on a slab in our DFT code, with a search for lower electronic states, 2 runs (66 to 69 atoms): 31 to 137 s each on 16 vCPUs (AMD EPYC, Intel Xeon).", "RPBE single point on a slab in our DFT code, with a search for lower electronic states, 2 runs (66 to 69 atoms): 29 to 129 s each on 16 vCPUs (AMD EPYC, Intel Xeon).", "searches for saddles and their ends with a learned potential, and not DFT (69 atoms): 20 s on one shared H100.", "rev-vdW-DF2 force constants of an adsorbate by finite differences in our DFT code (69 atoms): 217 s on 16 vCPUs (AMD EPYC)."]}